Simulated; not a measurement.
{"material": "amorphous Zr₅₃B₂₅Nb₂₂", "nominal_atomic_percent": {"B": 25.0, "Nb": 22.0, "Zr": 53.0}, "how_its_cells_were_made": "The learned potential PET-MAD-S 1.6 cooled 6 melts of about 100 atoms (starting temperature 4000 to 4200 K) at 110 to 120 K/ps, with its pressure corrected to DFT's, to 45% of their starting temperature, and then to 300 K in a few ps. VASP, in r²SCAN at one k-point, without spin, then relaxed each glass's atoms and volume at 0 K. So fast a quench leaves more disorder than a real glass has, and the composition may really crystallise or unmix.", "cell": "Number 5 of 6. One cell's values scatter about the glass's.", "atoms_in_the_cell": {"B": 24, "Nb": 22, "Zr": 52}, "structure": {"method": "A learned potential's quench, relaxed in r²SCAN by VASP.", "cubic_cell_side_angstrom": 12.024, "positions_angstrom": {"B": [[2.81, 5.99, 9.44], [5.7, 0.75, 10.32], [0.39, 3.77, 6.14], [9.83, 2.88, 3.23], [10.98, 0.92, 8.84], [3.95, 4.41, 3.0], [3.2, 8.84, 1.57], [3.95, 3.09, 7.51], [8.61, 11.49, 4.76], [2.71, 3.33, 3.4], [1.79, 9.63, 2.42], [10.19, 1.63, 10.3], [7.33, 3.78, 6.77], [4.68, 11.38, 10.61], [7.07, 3.77, 11.93], [10.51, 5.49, 0.51], [6.22, 7.27, 0.63], [10.01, 11.97, 7.51], [6.82, 0.78, 8.92], [2.01, 7.82, 2.31], [11.48, 6.36, 3.78], [11.88, 8.73, 6.71], [8.61, 9.69, 5.46], [9.39, 0.61, 5.91]], "Nb": [[11.76, 10.63, 8.41], [0.42, 6.0, 1.73], [11.85, 11.02, 1.91], [7.85, 1.64, 11.03], [8.03, 2.39, 1.75], [6.56, 9.32, 4.51], [5.89, 1.96, 6.83], [8.18, 5.88, 0.43], [9.58, 7.72, 4.73], [10.32, 0.8, 3.63], [0.42, 8.48, 4.08], [4.05, 7.71, 8.78], [6.37, 10.38, 9.48], [9.13, 11.61, 9.7], [2.08, 7.99, 6.56], [5.27, 2.38, 0.28], [4.58, 1.94, 2.85], [6.91, 12.02, 3.0], [5.67, 9.48, 2.13], [0.44, 2.59, 10.68], [9.57, 0.25, 0.64], [7.54, 7.39, 2.65]], "Zr": [[7.35, 5.72, 5.16], [10.42, 7.78, 1.69], [8.74, 5.55, 7.95], [10.24, 6.98, 10.53], [9.56, 8.95, 8.06], [7.89, 8.99, 11.96], [7.46, 11.4, 6.9], [8.81, 2.06, 8.06], [10.8, 10.57, 5.49], [7.0, 7.29, 9.84], [2.28, 5.01, 7.22], [9.51, 5.14, 2.91], [2.51, 2.2, 5.61], [4.66, 6.89, 5.43], [3.14, 3.66, 9.81], [9.29, 4.04, 10.7], [4.66, 11.9, 4.83], [3.39, 9.05, 4.08], [0.44, 5.17, 10.8], [2.7, 4.08, 1.0], [1.09, 9.02, 0.2], [4.73, 9.81, 6.96], [0.17, 3.57, 3.78], [6.52, 11.59, 0.28], [1.45, 1.59, 1.83], [10.55, 9.78, 11.29], [6.3, 3.19, 9.49], [4.77, 3.94, 5.14], [4.72, 9.03, 11.56], [3.07, 1.0, 11.18], [9.8, 3.74, 5.67], [11.64, 1.37, 6.32], [6.22, 4.48, 2.19], [11.36, 3.82, 8.33], [9.02, 10.1, 2.8], [0.83, 7.64, 8.95], [2.67, 6.89, 11.72], [11.58, 6.24, 6.26], [4.36, 6.75, 2.23], [1.85, 10.84, 6.53], [7.63, 2.01, 4.71], [0.11, 12.01, 11.04], [5.17, 5.37, 11.31], [3.48, 11.28, 1.57], [5.35, 5.31, 7.85], [1.52, 1.25, 8.5], [7.09, 8.17, 6.95], [2.74, 10.27, 9.52], [4.35, 0.59, 8.33], [2.1, 5.82, 4.09], [1.42, 11.68, 3.95], [10.89, 3.04, 0.97]]}}, "density": {"method": "The volume that VASP's r²SCAN gave after the learned potential's quench.", "known_error": "Against 31 measured amorphous metals it was 3% high on average, and its root-mean-square error in a change was 9%.", "g_per_cm3": 6.73}, "resistivity": {"method": "Calculated by the Kubo–Greenwood formula, in r²SCAN without spin, by our plane-wave PAW DFT code, at 500 eV on a shifted 3×3×3 mesh. The formula's delta function is broadened to a half-width of 0.1 eV at 1/e of its height. The conductivity is averaged over the axes. The structure is VASP's relaxed one, with no thermal motion, so the temperature enters only by the Fermi function. Spin–orbit coupling, localisation beyond the cell, and a real sample's impurities, voids and surfaces are left out.", "known_error": "It narrowly missed our bar on 93 measured amorphous metals with under 40% of Mn, Fe and Co. It was about 10% low on average, and the root-mean-square error of the logarithm was 26% (32% among films), against 53% for one constant. By a split made afterwards, the 71 that are based on transition metals give 21% against 28%, with 83% of clearly different pairs in the right order, where our bar is 85%. All ten that measure over 300 µΩ cm came out at 0.4 to 0.7 of that. Only one of the 93 held nitrogen, and none was a boride or phosphide of an early transition metal.", "cautions": ["Some of these results are doubtful; see the notes after them."], "at_300_k_microohm_cm": 168.0, "at_other_broadenings_microohm_cm": {"0.05 eV": 174.0, "0.2 eV": 162.0, "0.4 eV": 153.0}, "notes_on_the_results": {"cautions": ["In this cell, the program found no broadening at which the conductivity is level at 300 K.", "Among the checked alloys that were calculated at 100 to 200 µΩ cm, one constant did as well as this method (22%), so a small difference from another such alloy may not be real."]}}, "density_of_states": {"method": "Our sums over the same levels, in r²SCAN without spin, by our plane-wave PAW DFT code, each broadened by exp(−x²/s²) with s = 0.15 eV, and counting both spins.", "known_error": "It wasn't checked against measurements. A measured Sommerfeld coefficient is larger than the bare one, by the electrons' coupling to vibrations and spins.", "at_the_fermi_level_per_ev_and_atom": 0.77}, "run_times": ["r²SCAN ground state and Kubo–Greenwood sums in our DFT code (98 atoms): 209 s on 16 vCPUs (AMD EPYC)."]}